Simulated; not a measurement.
{"formula": "CaSn", "space_group": "Cmcm", "property": "relaxed structure and formation energy", "method": {"name": "r²SCAN", "program": "dft", "known_error": "On alloys and other crystals with few anions or none in our tests, it missed measured formation enthalpies by 0.05 eV per atom and volumes by 1.5% on average. Its competing phases and elements may have used any of our builds. Put on one zero, their energies agreed within 0.13 meV per atom in nine of ten, but about one magnetic run in fifty ended in another state."}, "notes": ["A learned potential took the relaxation's first steps, and DFT finished it. No distortion of lower symmetry was looked for, except any that an order of spins or orbitals brings, so the crystal may be unstable against one.", "The values with spin–orbit coupling rest on a further run, with no atom moved. All the others leave it out.", "The hull is built from a list of measured and predicted phases of these elements, in the same method. Most of those were relaxed by a learned potential and then loosely by DFT, which in a few left the potential's cell as it was.", "The states at the Fermi level are averaged over about 0.1 eV.", "A label such as Ca1 counts that element's sites, in the structure's order.", "A crystal with this formula and space group has been made, but this one began from another, predicted structure, and needn't have the same arrangement of atoms.", "The formation energy is relative to fcc Ca and grey Sn.", "r²SCAN puts grey tin, the reference for Sn, about 0.1 eV per atom too far below white tin, the metal (against the real difference in Mehl et al., arXiv:2010.07168). So a metal's formation energy can be about 0.1 eV too high for each Sn atom, as our fit to measured intermetallics also finds, with a wide scatter. That changes its energy above the hull only where elemental Sn is a competing phase."], "values": {"formation_energy_eV_per_atom": -0.74, "energy_above_hull_meV_per_atom": 10, "cohesive_energy_eV_per_atom": 3.41, "band_gap_eV": 0.0, "states_at_fermi_level_per_eV_per_atom": 0.39, "unenhanced_sommerfeld_coefficient_mJ_per_K2_per_mol_of_atoms": 0.92, "density_g_per_cm3": 4.35, "volume_Å3_per_atom": 30.3, "magnetic_order": "none", "formation_energy_with_spin_orbit_eV_per_atom": -0.742, "band_gap_with_spin_orbit_eV": 0.0, "states_at_fermi_level_with_spin_orbit_per_eV_per_atom": 0.39, "dimensions_of_bonding": 3, "is_polar": false, "nearest_neighbours_Å": {"Sn–Sn": 2.91, "Ca–Sn": 3.25}, "neighbours": {"Ca1": "8 Sn (4 at 3.29 and 4 at 3.48 Å) and 5 Ca (2 at 3.69, 1 at 3.76 and 2 at 4.17 Å)", "Ca2": "6 Sn (2 at 3.25 and 4 at 3.30 Å) and 3 Ca (1 at 3.76 and 2 at 4.17 Å)", "Sn": "2 Sn at 2.91 and 2.99 Å and 7 Ca at 3.25 to 3.48 Å"}, "lowest_mixture_of_other_formulas": [{"formula": "Ca7Sn6", "space_group": "Pnma", "share_of_atoms": 0.812, "formation_energy_eV_per_atom": -0.742, "structure_is_from": "the Materials Project"}, {"formula": "CaSn2", "space_group": "R-3m", "share_of_atoms": 0.188, "formation_energy_eV_per_atom": -0.548, "structure_is_by_analogy": true}], "energy_above_that_mixture_meV_per_atom": -34}, "structure": {"cell": {"a": 4.823, "b": 14.325, "c": 7.018}, "sites": [["Ca", "4c", 0, 0.0403, 0.25], ["Ca", "4c", 0, 0.7777, 0.25], ["Sn", "8f", 0, 0.3978, 0.0425]], "relaxed_in": "r²SCAN", "before_relaxation": {"source": "a calculated one from the Alexandria database", "space_group": "Cmcm", "cell": {"a": 4.829, "b": 14.406, "c": 7.028}, "sites": [["Ca", "4c", 0, 0.0407, 0.25], ["Ca", "4c", 0, 0.7777, 0.25], ["Sn", "8f", 0, 0.3975, 0.0407]]}}, "notes_on_the_results": {"notes": ["The crystal lies 10 meV per atom above another structure of this formula, one from the Materials Project in space group Cmcm too but with its atoms arranged differently. That structure has a formation energy of −0.750 eV per atom and 30.3 Å³ per atom, and is listed with 4 atoms in its primitive cell. On its own mesh of k-points, that structure's gap is zero in r²SCAN.", "No moments survive from a start with parallel spins."]}, "run_times": {"relaxation_and_ground_state": ["The learned potential PET-MAD, first guess at the structure, which DFT may not use (8 atoms): 15 s on 4 vCPUs (AMD EPYC).", "r²SCAN single point, 4 runs (8 atoms): from 7 s (144 k-points, light settings) to 16 s (360 k-points) on 4 vCPUs (AMD EPYC), summing to 53 s.", "r²SCAN relaxation (8 atoms, 160 k-points, 5 steps): 9 s on 16 vCPUs (AMD EPYC).", "r²SCAN single point with band energies (8 atoms, 192 k-points, bands at 190 k-points): 10 s on 16 vCPUs (AMD EPYC).", "r²SCAN single point with density of states (8 atoms, 72 k-points, 576-point k-mesh for the density of states): 16 s on 4 vCPUs (AMD EPYC).", "r²SCAN+SOC single point with density of states (8 atoms, 72 k-points, 576-point k-mesh for the density of states): 24 s on 16 vCPUs (AMD EPYC).", "Together these used 17 vCPU-minutes."]}}